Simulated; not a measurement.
{"formula": "La2Pd3AlSi4", "space_group": "P-4m2", "property": "surface energy and work function", "of": {"face": "(0 0 1)", "terminations": ["Pd, with 2 Si at 1.23 Å beneath it as cut", "La, with Si at 1.20 Å beneath it as cut"]}, "method": {"name": "r²SCAN on a slab", "program": "dft", "known_error": "In our r²SCAN tests, work functions were 0.2 eV too low on average and up to 0.7 (37 faces of 16 crystals), and five elements' mean surface energies within 21% of measurement; compounds' are untested."}, "notes": ["The surface stress is rough: in our test on one face of a metal, it went from 0.8 to 1.9 N/m with the mesh and the thickness.", "The cut breaks 22.4 La–Pd (3.25 Å), 22.4 La–Si (3.28 Å) and 5.6 Pd–Si (2.48 Å) bonds per nm², for the two new faces together.", "The slab's two sides differ, so its energy and stress are their means, and any pair of numbers is in the order of the terminations.", "The slab is bare and stoichiometric. A learned potential (PET-OMat) chose its cut and starting positions, from which r²SCAN relaxed it, with its middle held. A reconstruction may have been missed, and no other thickness was tried."], "values": {"mean_surface_energy_J_per_m2": 1.59, "work_function_eV": [4.6, 2.4], "mean_tensile_surface_stress_averaged_over_directions_N_per_m": 2.0, "outer_atoms_move_out_from_slab_middle_A": [{"Pd": -0.03}, {"La": -0.26}]}, "structure": {"cell": {"a": 4.23, "c": 10.333}, "sites": [["La", "2g", 0, 0.5, 0.2573], ["Pd", "1a", 0, 0, 0], ["Pd", "2g", 0, 0.5, 0.6186], ["Al", "1b", 0.5, 0.5, 0], ["Si", "1c", 0.5, 0.5, 0.5], ["Si", "1d", 0, 0, 0.5], ["Si", "2g", 0, 0.5, 0.859]], "relaxed_in": "r²SCAN", "starting_structure": "a calculated one from the Alexandria database", "slab": {"atoms": 20, "thickness_A": 20.7, "surface_cell": {"a": 4.23, "b": 4.23, "gamma": 90.0}}}, "ground_state": {"method": "r²SCAN", "program": "dft", "energy_above_hull_meV_per_atom": 36, "magnetic_order": "none"}, "notes_on_the_results": {"notes": ["Another cut of this face gives 1.58 J/m², as the mean of its two sides."]}, "run_times": {"this_property": ["The learned potential PET-OMat, first guess at the structure, which DFT may not use (10 atoms): 11 s on 4 vCPUs (AMD EPYC).", "The learned potential PET-OMat, screening and relaxations of candidate slabs, 3 runs (at most 112 atoms): from 28 s (1 face) to 3.3 min (13 faces) on 16 vCPUs, summing to 4.4 min.", "r²SCAN relaxation in a fixed cell, 4 runs (cell with vacuum): from 41 s (20 atoms, 81 k-points, 4 steps) to 2.0 min (40 atoms, 28 k-points, 8 steps) on 16 vCPUs, summing to 4.9 min.", "r²SCAN single point, 8 runs: from 10 s (10 atoms, 1,183 k-points) to 2.1 min (40 atoms, 50 k-points, cell with vacuum) on 16 vCPUs, summing to 7.2 min.", "Together these used 4.4 vCPU-hours.", "These runs were for 4 cuts of its faces together."]}}